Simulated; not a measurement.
{"formula": "C32H36FeN4", "space_group": "P-1", "property": "magnetic ground state among collinear orders", "method": {"name": "r²SCAN+rVV10", "program": "dft", "known_error": "On insulators without a U in our tests, it told rightly whether a magnet has a net moment or is an antiferromagnet in 124 of 135, missed measured ordered moments by 0.4 μB on average, and gave an order to 9 of 22 that really have none. Its competing phases and elements may have used any of our builds. Put on one zero, their energies agreed within 0.13 meV per atom in nine of ten, but about one magnetic run in fifty ended in another state."}, "notes": ["The moments are spins alone, and a site's is that within a sphere whose radius is about 0.4 of its atom's shortest bond.", "Without a U, the gap in r²SCAN+rVV10 of a compound with moments on an open d shell can be several times too narrow."], "caution": "Some of these results are doubtful; see the notes after them.", "values": {"magnetic_order": "ferromagnetic", "kind_of_order_is_decided_in_this_method": false, "net_moment_μB_per_formula_unit": 2.0, "magnetisation_T": 0.039, "site_moments_μB": {"Fe": 1.76}, "list_of_orders": [{"order": "spins opposed in none of the Fe–Fe pairs at 5.10 Å, all at 9.89 Å and none at 12.21 Å", "energy_meV_per_magnetic_atom": 0.0}, {"order": "spins opposed in none of the Fe–Fe pairs at 5.10 Å, none at 9.89 Å and all at 12.21 Å", "energy_meV_per_magnetic_atom": 0.0}, {"order": "spins opposed in none of the Fe–Fe pairs at 5.10 Å, all at 9.89 Å and all at 12.21 Å", "energy_meV_per_magnetic_atom": 0.0}, {"order": "parallel spins", "energy_meV_per_magnetic_atom": 0}, {"order": "spins opposed in all of the Fe–Fe pairs at 5.10 Å, none at 9.89 Å and all at 12.21 Å", "energy_meV_per_magnetic_atom": 1.9}]}, "structure": {"cell": {"a": 5.098, "b": 9.89, "c": 12.215, "alpha": 79.97, "beta": 85.35, "gamma": 88.63}, "sites": [["N", "2i", 0.1473, 0.0397, 0.8476], ["N", "2i", 0.2268, 0.117, 0.0586], ["H", "2i", 0.0201, 0.4463, 0.7058], ["H", "2i", 0.0337, 0.3151, 0.5676], ["H", "2i", 0.1021, 0.3862, 0.8434], ["H", "2i", 0.0843, 0.9625, 0.596], ["H", "2i", 0.1456, 0.4856, 0.1826], ["H", "2i", 0.0982, 0.6672, 0.921], ["H", "2i", 0.1506, 0.4431, 0.456], ["H", "2i", 0.1362, 0.2706, 0.4376], ["H", "2i", 0.1952, 0.6792, 0.7162], ["H", "2i", 0.275, 0.6929, 0.0843], ["H", "2i", 0.2774, 0.8519, 0.4066], ["H", "2i", 0.3357, 0.5379, 0.9467], ["H", "2i", 0.3496, 0.2238, 0.2933], ["H", "2i", 0.3311, 0.7569, 0.2506], ["H", "2i", 0.3994, 0.6478, 0.5364], ["H", "2i", 0.4395, 0.5513, 0.7408], ["H", "2i", 0.4852, 0.3716, 0.5994], ["H", "2i", 0.5003, 0.893, 0.4979], ["Fe", "1a", 0, 0, 0], ["C", "2i", 0.0257, 0.9704, 0.7781], ["C", "2i", 0.0448, 0.4775, 0.7858], ["C", "2i", 0.1415, 0.0033, 0.667], ["C", "2i", 0.1768, 0.1154, 0.1709], ["C", "2i", 0.1795, 0.3373, 0.4964], ["C", "2i", 0.2511, 0.5883, 0.7751], ["C", "2i", 0.2873, 0.6301, 0.8872], ["C", "2i", 0.3398, 0.0939, 0.6686], ["C", "2i", 0.3474, 0.2059, 0.2088], ["C", "2i", 0.3432, 0.1156, 0.7833], ["C", "2i", 0.4316, 0.2055, 0.0238], ["C", "2i", 0.4366, 0.7628, 0.0818], ["C", "2i", 0.4573, 0.3133, 0.5329], ["C", "2i", 0.4735, 0.8005, 0.1836], ["C", "2i", 0.4824, 0.8395, 0.4276], ["C", "2i", 0.5062, 0.2642, 0.1178]], "relaxed_in": "r²SCAN+rVV10", "starting_structure": "a measured one from the Crystallography Open Database"}, "ground_state": {"method": "r²SCAN+rVV10", "program": "dft", "energy_above_hull_meV_per_atom": 121}, "notes_on_the_results": {"notes": ["By their coarse meshes of k-points, the list's energies can be several meV off.", "The magnetic order is undecided, since the lowest states are too close to rank with confidence. One of them has opposed spins and no net moment, and the values are for another.", "This is the lowest state found from nine collinear starts. The list's distances and energies, per Fe, are from rougher runs with fewer k-points, on the structure relaxed from parallel spins. With the full k-points, and relaxed only where that promised a gain, the best other state lies within 0.1 meV per Fe of it. The list leaves out further states, from +2.0 up.", "Other spin states of Fe were relaxed from the one that is given, of a net 2 μB per Fe, with any net moment held. They kept its symmetry, so another distortion could lower them. The state of 4 μB lies 666 meV per Fe higher. Removing the spin costs 1.5 eV with no atom moved, so that wasn't relaxed."]}}